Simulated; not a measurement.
{"material": "amorphous SiO₂/largely crystalline HfO₂ with an oxide layer of 50% Li and 50% Sr", "family": "dipole layers between amorphous silica and largely crystalline hafnia", "design": {"dopant": "Sr", "codopant": "Li", "share": 50}, "added_cations_1e14_per_cm2": {"Li": 3.63, "Sr": 3.63}, "method": "Learned potentials made this structure. NEP89 quenched the two films, and PET-MAD relaxed them, and then, with every mass set to 25 u, melted the middle of the stack at 5000 K, held it at 3200 K for 4.5 ps, cooled it to 1400 K in 9 ps and then to 100 K, and relaxed it. r²SCAN at 500 eV (PAW, Γ point, dipole correction) then relaxed it for up to 12 steps, towards 0.12 eV/Å. Atoms tagged 0 stayed where the potentials put them, and those tagged 2 moved as one body. The undoped stacks' and crystalline oxides' values were calculated beforehand in the DFT code, with the same PAW files. A threshold shift is the vacuum step of a blank, which is the same stack with a layer of HfO₂, less this stack's.", "check_against_measurements": "This method missed its check: for six elements, differences between mean shifts were 0.32 V off, where 0.25 was allowed and predicting no change gives 0.44. That supports a large change's direction, and not its size. The other quantities are unchecked. No measured shift was compared for Li. Measured with Sr alone, in other stacks: the most negative of five caps of unknown dose (Kirsch et al., Applied Physics Letters, 2008), whose shifts were 0.25 to 0.6 V in size (Sivasubramani et al., VLSI Symposium 2007).", "limits": "There is no silicon channel, gate metal or fixed charge, and the layer was put at the interface by hand. The potentials have no explicit long-range electrostatics. PET-MAD's energies favour large dipoles more than r²SCAN's do, so it probably exaggerates differences between layers. The slab's free faces can set its gap. The melt's height is fixed by an assumed volume for each oxide, which the added thickness mostly repeats.", "note": "This is one small glass. Its step scatters from glass to glass by 0.6 to 1.2 V, depending on the layer, so only the mean of many is a prediction. A state's shares are as the DFT code divides it among the atoms, and another division would give other shares.", "zero_of_the_shifts": "The blank only adds HfO₂ to HfO₂, which should shift nothing, yet its vacuum step lies 0.26 ± 0.05 V from that of the stack with no layer, for an unknown cause. So the zero of these shifts is unsure by about that much, and those from the blank were mostly more negative than the measured ones.", "threshold_shift_of_all_cells_V": {"mean": -0.884, "standard_error": 0.082, "cells": 128, "mean_from_the_stack_with_no_layer": -0.619}, "r2SCAN": {"vacuum_step_hafnia_less_silica_eV": -0.262, "slab_gap_eV": 3.712, "highest_filled_state_shares": {"Si": 0.04, "O": 0.94, "Hf": 0.0, "Li": 0.02, "Sr": 0.0}, "lowest_empty_state_shares": {"Si": 0.1, "O": 0.62, "Hf": 0.19, "Li": 0.04, "Sr": 0.05}, "threshold_shift_V": -1.142, "largest_force_left_eV_per_angstrom": 0.203, "dopants": {"Li": {"effective_coordination_number": 2.44, "oxygen_bond_angstrom": 1.877, "share_of_its_oxygens_on_Si": 0.6, "share_of_its_oxygens_on_Hf": 0.4}, "Sr": {"effective_coordination_number": 5.66, "oxygen_bond_angstrom": 2.566, "share_of_its_oxygens_on_Si": 0.52, "share_of_its_oxygens_on_Hf": 0.67}}, "Si_O_Si_bridges": 42, "oxygens_on_one_Si": 12, "O_O_bonds": 0}, "structure_from_the_learned_potentials": {"cell_angstrom": [10.5, 10.5, 28.0], "elements": "Si O Si O O Si Si O Si O O O O Si O Si O O O O Si O Si O O Si Si Si O O O O Si O O Si O O O Si O O O Si O Si O O O O O O O Si Si O O O O O O O Si Si Si O Si O O Si O O O Hf O O O Hf Hf O Hf O O O O O O O O O O Hf O O O Hf O O O Hf O O O O O Hf O O O Hf O Hf O Hf Hf O Hf O O O O O Hf Hf O Hf Hf O O O Hf O Hf Hf O O Hf O O O Hf O Hf Hf Li Li Sr O Sr Li Sr Sr Li O O O O O", "tags": "00001100011011111111101000011110101011010100110101001100111000000000110012211121221212212221111111212211222122122122121112221111221221122122211111111111111111", "positions_angstrom": [[4.75, 7.036, 8.537], [2.42, 5.132, 5.791], [0.911, 1.338, 6.056], [9.968, 1.146, 5.287], [7.024, 2.793, 12.065], [7.398, 5.671, 9.186], [4.015, 5.354, 6.169], [6.361, 6.863, 8.747], [9.177, 10.267, 5.72], [10.324, 8.171, 9.78], [7.757, 0.231, 11.795], [8.077, 5.046, 7.89], [2.902, 5.314, 12.692], [3.898, 1.464, 13.062], [6.699, 4.546, 10.074], [0.245, 8.183, 11.372], [2.451, 4.087, 10.348], [10.413, 6.697, 11.874], [4.435, 0.793, 9.06], [2.249, 8.777, 9.258], [1.444, 4.712, 9.289], [4.184, 5.686, 7.778], [3.119, 8.363, 10.595], [8.884, 2.545, 8.002], [4.571, 6.675, 5.38], [6.017, 2.934, 6.144], [1.333, 4.062, 6.384], [6.603, 1.345, 11.415], [1.865, 8.242, 11.675], [6.042, 2.105, 16.763], [5.138, 1.03, 12.058], [9.097, 10.41, 7.36], [9.61, 5.497, 11.088], [2.568, 8.235, 5.4], [2.897, 2.645, 12.561], [8.727, 3.839, 7.028], [10.011, 9.479, 11.93], [6.837, 1.371, 9.805], [7.56, 3.459, 5.939], [9.228, 3.688, 16.332], [10.188, 4.301, 6.391], [4.764, 3.833, 11.423], [1.618, 2.688, 5.55], [0.97, 7.788, 8.752], [1.542, 6.29, 8.902], [9.401, 0.456, 11.504], [4.386, 8.223, 7.476], [9.981, 1.47, 12.571], [6.209, 0.022, 7.396], [9.717, 0.772, 9.861], [0.701, 8.116, 7.218], [10.209, 9.089, 5.199], [10.448, 4.648, 9.948], [3.22, 4.073, 11.792], [6.171, 10.5, 5.766], [0.667, 1.459, 7.656], [8.445, 6.344, 10.236], [4.084, 7.154, 9.996], [4.191, 8.937, 11.642], [5.818, 1.536, 5.304], [7.659, 10.104, 5.19], [1.819, 3.884, 7.906], [4.148, 8.184, 5.854], [5.887, 1.155, 8.505], [1.2, 8.951, 5.914], [4.926, 4.071, 5.751], [9.696, 1.158, 8.246], [5.078, 9.391, 5.264], [9.058, 4.631, 12.261], [6.307, 4.211, 11.616], [1.77, 10.483, 5.926], [5.759, 2.565, 7.714], [4.146, 1.118, 18.456], [4.291, 2.511, 22.386], [0.291, 9.514, 20.798], [8.968, 2.151, 16.794], [5.644, 5.89, 17.393], [5.812, 8.009, 17.621], [6.957, 7.761, 21.283], [1.698, 6.257, 17.026], [4.293, 6.009, 22.385], [3.148, 0.761, 22.808], [8.938, 10.003, 18.201], [5.59, 7.759, 22.755], [7.855, 4.578, 16.07], [0.293, 6.013, 20.797], [5.541, 9.513, 20.799], [7.311, 7.442, 16.369], [0.338, 4.26, 22.752], [8.067, 2.511, 20.994], [8.069, 6.011, 20.992], [3.685, 5.461, 17.643], [6.873, 7.583, 19.123], [5.981, 9.899, 16.809], [3.535, 9.651, 15.723], [7.769, 5.766, 17.848], [8.334, 10.355, 15.345], [1.456, 0.693, 19.135], [8.397, 4.261, 22.805], [0.444, 5.967, 18.635], [5.538, 2.512, 20.799], [3.149, 7.762, 22.807], [2.488, 1.888, 16.591], [1.322, 7.854, 19.093], [0.288, 2.51, 20.795], [9.542, 2.51, 22.382], [3.146, 4.262, 22.81], [3.632, 4.796, 15.886], [5.588, 4.26, 22.755], [9.545, 9.51, 22.386], [6.901, 0.993, 19.101], [9.542, 6.01, 22.383], [0.341, 0.762, 22.754], [7.708, 0.61, 17.181], [1.706, 4.261, 21.282], [2.819, 9.512, 20.995], [4.314, 0.912, 16.342], [5.541, 6.01, 20.798], [2.276, 7.682, 14.627], [9.304, 6.964, 18.329], [1.702, 4.282, 19.033], [8.399, 0.763, 22.81], [4.293, 9.511, 22.384], [6.956, 0.761, 21.284], [4.098, 3.685, 18.508], [0.222, 9.584, 18.708], [7.316, 8.723, 14.847], [0.864, 9.537, 16.793], [2.816, 2.512, 20.997], [2.82, 6.01, 20.995], [5.836, 2.643, 18.717], [5.589, 0.763, 22.757], [1.705, 0.76, 21.28], [2.273, 8.22, 16.547], [7.06, 4.227, 19.055], [8.068, 9.511, 21.002], [1.708, 7.761, 21.281], [3.815, 7.7, 17.803], [8.399, 7.758, 22.809], [0.34, 7.762, 22.754], [6.955, 4.261, 21.281], [10.195, 3.587, 15.043], [3.541, 8.908, 13.654], [2.455, 2.359, 18.484], [8.182, 5.836, 13.424], [2.794, 1.223, 8.791], [0.141, 0.959, 14.989], [9.724, 4.57, 17.639], [6.431, 7.752, 11.757], [9.422, 3.121, 13.083], [5.695, 4.116, 14.958], [1.616, 5.216, 14.612], [4.191, 10.056, 19.547], [2.878, 0.23, 13.336], [6.435, 5.357, 12.729], [8.096, 7.713, 13.465], [4.586, 1.83, 14.507], [5.482, 8.67, 13.989]]}, "structure_after_r2SCAN": {"cell_angstrom": [10.5, 10.5, 28.0], "elements": "Si O Si O O Si Si O Si O O O O Si O Si O O O O Si O Si O O Si Si Si O O O O Si O O Si O O O Si O O O Si O Si O O O O O O O Si Si O O O O O O O Si Si Si O Si O O Si O O O Hf O O O Hf Hf O Hf O O O O O O O O O O Hf O O O Hf O O O Hf O O O O O Hf O O O Hf O Hf O Hf Hf O Hf O O O O O Hf Hf O Hf Hf O O O Hf O Hf Hf O O Hf O O O Hf O Hf Hf Li Li Sr O Sr Li Sr Sr Li O O O O O", "tags": "00001100011011111111101000011110101011010100110101001100111000000000110012211121221212212221111111212211222122122122121112221111221221122122211111111111111111", "positions_angstrom": [[4.75, 7.036, 8.537], [2.42, 5.132, 5.791], [0.911, 1.338, 6.056], [9.968, 1.146, 5.287], [7.11, 2.72, 11.991], [7.415, 5.682, 9.175], [4.015, 5.354, 6.169], [6.361, 6.863, 8.747], [9.177, 10.267, 5.72], [10.345, 8.147, 9.811], [7.82, 0.132, 11.719], [8.077, 5.046, 7.89], [3.029, 4.81, 12.876], [3.807, 1.291, 12.724], [6.741, 4.535, 10.041], [0.29, 8.155, 11.391], [2.583, 4.267, 10.247], [10.446, 6.666, 11.899], [4.467, 0.845, 9.138], [2.245, 8.775, 9.214], [1.441, 4.747, 9.258], [4.184, 5.686, 7.778], [3.142, 8.379, 10.506], [8.884, 2.545, 8.002], [4.571, 6.675, 5.38], [6.017, 2.934, 6.144], [1.333, 4.062, 6.384], [6.679, 1.256, 11.353], [1.933, 8.127, 11.624], [5.57, 2.164, 16.448], [5.244, 0.894, 12.007], [9.097, 10.41, 7.36], [9.589, 5.509, 11.096], [2.568, 8.235, 5.4], [2.868, 2.283, 11.818], [8.727, 3.839, 7.028], [10.15, 9.498, 11.951], [6.92, 1.332, 9.747], [7.56, 3.459, 5.939], [8.748, 3.771, 16.077], [10.188, 4.301, 6.391], [4.843, 3.656, 11.303], [1.618, 2.688, 5.55], [0.97, 7.788, 8.752], [1.518, 6.292, 8.829], [9.453, 0.427, 11.462], [4.386, 8.223, 7.476], [9.932, 1.519, 12.493], [6.209, 0.022, 7.396], [9.751, 0.74, 9.837], [0.701, 8.116, 7.218], [10.209, 9.089, 5.199], [10.493, 4.646, 10.004], [3.29, 3.865, 11.653], [6.171, 10.5, 5.766], [0.667, 1.459, 7.656], [8.47, 6.367, 10.203], [4.054, 7.103, 9.974], [4.222, 8.978, 11.498], [5.818, 1.536, 5.304], [7.659, 10.104, 5.19], [1.819, 3.884, 7.906], [4.148, 8.184, 5.854], [5.887, 1.155, 8.505], [1.2, 8.951, 5.914], [4.926, 4.071, 5.751], [9.696, 1.158, 8.246], [5.078, 9.391, 5.264], [8.961, 4.666, 12.242], [6.353, 4.131, 11.564], [1.77, 10.483, 5.926], [5.759, 2.565, 7.714], [3.687, 1.153, 18.122], [3.791, 2.563, 22.047], [-0.209, 9.566, 20.459], [8.472, 2.246, 16.544], [5.114, 5.949, 16.972], [5.314, 8.04, 17.255], [6.457, 7.812, 20.944], [1.182, 6.319, 16.708], [3.794, 6.061, 22.046], [2.648, 0.813, 22.469], [8.502, 10.087, 17.89], [5.09, 7.811, 22.416], [7.417, 4.682, 15.719], [-0.207, 6.065, 20.458], [5.041, 9.565, 20.46], [6.944, 7.459, 16.144], [-0.162, 4.312, 22.413], [7.567, 2.562, 20.655], [7.569, 6.063, 20.653], [3.153, 5.495, 17.435], [6.34, 7.614, 18.772], [5.572, 9.94, 16.469], [3.176, 9.626, 15.441], [7.291, 5.853, 17.562], [7.979, 10.432, 15.088], [0.98, 0.749, 18.786], [7.897, 4.313, 22.466], [-0.053, 6.034, 18.324], [5.038, 2.564, 20.46], [2.649, 7.814, 22.468], [2.043, 1.873, 16.26], [0.867, 7.901, 18.769], [-0.212, 2.562, 20.456], [9.043, 2.562, 22.043], [2.647, 4.313, 22.471], [3.01, 4.7, 15.761], [5.089, 4.312, 22.416], [9.045, 9.562, 22.047], [6.433, 1.039, 18.78], [9.042, 6.062, 22.044], [-0.159, 0.814, 22.416], [7.254, 0.68, 16.889], [1.206, 4.313, 20.943], [2.319, 9.564, 20.656], [3.9, 0.947, 16.028], [5.041, 6.062, 20.459], [2.002, 7.595, 14.38], [8.832, 7.063, 18.054], [1.253, 4.352, 18.676], [7.899, 0.815, 22.471], [3.793, 9.563, 22.045], [6.456, 0.813, 20.945], [3.638, 3.731, 18.273], [-0.233, 9.624, 18.384], [7.098, 8.714, 14.653], [0.434, 9.564, 16.467], [2.316, 2.564, 20.658], [2.32, 6.062, 20.656], [5.368, 2.692, 18.401], [5.089, 0.814, 22.418], [1.206, 0.812, 20.941], [1.835, 8.231, 16.266], [6.548, 4.294, 18.721], [7.568, 9.563, 20.662], [1.208, 7.813, 20.942], [3.332, 7.754, 17.559], [7.899, 7.81, 22.47], [-0.16, 7.814, 22.414], [6.455, 4.313, 20.942], [9.802, 3.652, 14.867], [3.349, 8.793, 13.484], [2.011, 2.404, 18.149], [7.973, 5.728, 13.561], [3.058, 1.85, 9.432], [-0.201, 1.054, 14.922], [9.191, 4.643, 17.404], [6.363, 7.653, 11.633], [9.016, 3.04, 12.918], [5.089, 4.302, 14.714], [1.165, 5.223, 14.312], [3.683, 10.051, 19.201], [2.776, 0.087, 12.991], [6.336, 5.298, 12.648], [7.988, 7.668, 13.356], [4.196, 1.88, 14.192], [5.268, 8.441, 13.848]]}, "run_times": ["melt and quench of 2 cells with the learned potential PET-MAD, 64 runs (158 atoms): 2,682 to 5,552 s each on 4 vCPUs (AMD EPYC, Intel Xeon).", "r²SCAN relaxation, 128 runs (158 atoms): 75 to 1,528 s each on 16 vCPUs (AMD EPYC, Intel Xeon).", "HSE06 single point, 4 runs (158 atoms): 374 to 922 s each on 16 vCPUs (AMD EPYC, Intel Xeon)."]}